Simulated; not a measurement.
{"formula": "Sr5Pt2Sn", "space_group": "I4/mcm", "property": "relaxed structure and formation energy", "method": {"name": "r²SCAN", "program": "our DFT code", "known_error": "On alloys and other crystals with few anions or none in our tests, it missed measured formation enthalpies by 0.05 eV per atom and volumes by 1.5% on average. Its competing phases and elements may have used any of our builds. Put on one zero, their energies agreed within 0.13 meV per atom in nine of ten, but about one magnetic run in fifty ended in another state."}, "notes": ["A learned potential took the relaxation's first steps, and DFT finished it. No distortion of lower symmetry was looked for, except any that an order of spins or orbitals brings, so the crystal may be unstable against one.", "The values with spin–orbit coupling rest on a further run, with no atom moved. All the others leave it out. In our tests on six compounds, our DFT code and VASP differed by 0.01 eV per atom on average in the coupling's effect on the formation energy.", "The hull is built from a list of measured and predicted phases of these elements, in the same method. Most of those were relaxed by a learned potential and then loosely by DFT, which in a few left the potential's cell as it was.", "In our tests the cohesive energies of 22 transition metals missed by 0.4 eV per atom on average, and a compound carries its elements' errors in proportion.", "The states at the Fermi level are averaged over about 0.1 eV.", "A label such as Sr1 counts that element's sites, in the structure's order.", "The formation energy is relative to fcc Sr (ferromagnetic in r²SCAN, unlike the real metal; the moments lower that metal by about 8 meV per Sr atom), fcc Pt and grey Sn.", "Our list of phases has no other structure of this formula, so none was compared.", "r²SCAN puts grey tin, the reference for Sn, about 0.1 eV per atom too far below white tin, the metal (against the real difference in Mehl et al., arXiv:2010.07168). So a metal's formation energy can be about 0.1 eV too high for each Sn atom, as our fit to measured intermetallics also finds, with a wide scatter. That changes its energy above the hull only where elemental Sn is a competing phase."], "values": {"formation_energy_eV_per_atom": -0.789, "energy_above_hull_meV_per_atom": 0, "cohesive_energy_eV_per_atom": 3.74, "band_gap_eV": 0.0, "states_at_fermi_level_per_eV_per_atom": 0.53, "unenhanced_sommerfeld_coefficient_mJ_per_K2_per_mol_of_atoms": 1.25, "density_g_per_cm3": 6.02, "volume_Å3_per_atom": 32.66, "magnetic_order": "none", "formation_energy_with_spin_orbit_eV_per_atom": -0.763, "band_gap_with_spin_orbit_eV": 0.0, "states_at_fermi_level_with_spin_orbit_per_eV_per_atom": 0.55, "dimensions_of_bonding": 3, "is_polar": false, "nearest_neighbours_Å": {"Pt–Pt": 2.78, "Sr–Pt": 3.19, "Sr–Sn": 3.53}, "neighbours": {"Sr1": "4 Pt at 3.29 Å, 8 Sr at 3.69 Å and 2 Sn at 3.84 Å", "Sr2": "3 Pt (1 at 3.19 and 2 at 3.20 Å), 2 Sn at 3.53 Å and 5 Sr at 3.69 to 4.12 Å", "Pt": "1 Pt at 2.78 Å and 8 Sr (2 at 3.19, 4 at 3.20 and 2 at 3.29 Å)", "Sn": "10 Sr (8 at 3.53 and 2 at 3.84 Å)"}, "lowest_mixture_of_other_formulas": [{"formula": "Sr3Pt2", "space_group": "R-3", "share_of_atoms": 0.625, "formation_energy_eV_per_atom": -0.808, "structure_is_from": "the Materials Project"}, {"formula": "Sr2Sn", "space_group": "Pnma", "share_of_atoms": 0.375, "formation_energy_eV_per_atom": -0.753, "structure_is_from": "the Materials Project"}], "energy_above_that_mixture_meV_per_atom": -2}, "structure": {"cell": {"a": 8.253, "c": 15.346}, "sites": [["Sr", "4c", 0, 0, 0], ["Sr", "16l", 0.1725, 0.6725, 0.1343], ["Pt", "8h", 0.3807, 0.8807, 0], ["Sn", "4a", 0, 0, 0.25]], "relaxed_in": "r²SCAN", "before_relaxation": {"source": "a calculated one from the Alexandria database", "space_group": "I4/mcm", "cell": {"a": 8.298, "c": 15.374}, "sites": [["Sr", "4c", 0, 0, 0], ["Sr", "16l", 0.1711, 0.6711, 0.1341], ["Pt", "8h", 0.3786, 0.8786, 0], ["Sn", "4a", 0, 0, 0.25]]}}, "notes_on_the_results": {"notes": ["The relaxed crystal is itself among the listed phases, one from Alexandria.", "The relaxation ended with a net 0.27 μB in its cell of 16 atoms, which counts as only a trace, so the final run had no spin."]}, "run_times": {"relaxation_and_ground_state": ["The learned potential PET-MAD, first guess at the structure, which DFT may not use (16 atoms): 13 s on 4 vCPUs (AMD EPYC).", "Our DFT code, r²SCAN single point, 3 runs (16 atoms): from 14 s (75 k-points, light settings) to 27 s (75 k-points, spin-polarised, light settings) on 4 vCPUs (AMD EPYC), summing to 59 s.", "Our DFT code, r²SCAN single point (16 atoms, 200 k-points): 8 s on 16 vCPUs (AMD EPYC).", "Our DFT code, r²SCAN relaxation, 2 runs (16 atoms, 75 k-points, spin-polarised, 5 steps): 26 to 37 s each on 16 vCPUs (AMD EPYC).", "Our DFT code, r²SCAN single point with band energies (16 atoms, 5×5×5 k-mesh, bands at 61 k-points): 20 s on 16 vCPUs (AMD EPYC).", "Our DFT code, r²SCAN single point with density of states (16 atoms, 75 k-points, 600-point k-mesh for the density of states): 17 s on 16 vCPUs (AMD EPYC).", "Our DFT code, r²SCAN+SOC single point with density of states (16 atoms, 75 k-points, 600-point k-mesh for the density of states): 4.9 min on 16 vCPUs (AMD EPYC).", "Together these used 1.9 vCPU-hours."]}}